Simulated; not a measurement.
{"formula": "C10H16O2", "space_group": "P2_1", "property": "band gap", "method": {"name": "HSE06, without phonons or spin–orbit coupling, but for the values that name the coupling", "program": "dft", "known_error": "In our tests on crystals of molecules or rare-gas atoms, HSE06's gap was 2 to 4.6 eV narrower than our G₀W₀'s and 3.8 narrower than one measured band gap, though 0.3 above one edge of absorption."}, "notes": ["Coordinates of k are in the reciprocal axes of the conventional cell."], "caution": "The crystal's structure or ground state is in some doubt; see the notes after the results.", "structure": {"cell": {"a": 8.431, "b": 5.915, "c": 8.703, "beta": 98.35}, "sites": [["C", "2a", 0.038, 0, 0.188], ["C", "2a", 0.1629, 0.2809, 0.3899], ["C", "2a", 0.1831, 0.057, 0.307], ["C", "2a", 0.3041, 0.3575, 0.1796], ["C", "2a", 0.252, 0.0422, 0.8029], ["C", "2a", 0.331, 0.1103, 0.2271], ["C", "2a", 0.3724, 0.6666, 0.7401], ["C", "2a", 0.4528, 0.4925, 0.176], ["C", "2a", 0.3991, 0.9072, 0.7911], ["C", "2a", 0.4887, 0.0742, 0.3337], ["H", "2a", 0.0121, 0.134, 0.1014], ["H", "2a", 0.0405, 0.3105, 0.4129], ["H", "2a", 0.0598, 0.843, 0.1281], ["H", "2a", 0.0669, 0.4756, 0.754], ["H", "2a", 0.2117, 0.7391, 0.3686], ["H", "2a", 0.2445, 0.2833, 0.5002], ["H", "2a", 0.2291, 0.3682, 0.0655], ["H", "2a", 0.1779, 0.9607, 0.8805], ["H", "2a", 0.1775, 0.0517, 0.6893], ["H", "2a", 0.3305, 0.0075, 0.1223], ["H", "2a", 0.2807, 0.2129, 0.8453], ["H", "2a", 0.2611, 0.6565, 0.6587], ["H", "2a", 0.3545, 0.5647, 0.842], ["H", "2a", 0.4369, 0.6671, 0.1375], ["H", "2a", 0.4864, 0.159, 0.4451], ["H", "2a", 0.5046, 0.8942, 0.359], ["O", "2a", 0.2092, 0.8853, 0.4208], ["O", "2a", 0.2048, 0.4547, 0.2889]], "relaxed_in": "r²SCAN+rVV10", "starting_structure": "a measured one from the Crystallography Open Database"}, "values": {"band_gap_eV": 6.18, "gap_type": "direct", "valence_top_at": "zone-boundary point k = (0.5, 0, −0.5)", "conduction_bottom_at": "zone-boundary point k = (0.5, 0, −0.5)", "least_direct_gap_eV": 6.18, "band_gap_with_spin_orbit_eV": 6.18}, "ground_state": {"method": "r²SCAN+rVV10", "program": "dft", "energy_above_hull_meV_per_atom": 137, "band_gap_eV": 5.17, "magnetic_order": "none"}, "notes_on_the_results": {"notes": ["The valence bands are as high at the zone-boundary point k = (0.5, 0.5, −0.5), to within 0.01 eV.", "Spin–orbit coupling doesn't change the gap in r²SCAN on this structure, and so is taken not to change HSE06's.", "The remaining notes are on the crystal's structure and ground state.", "The crystal's relaxation moved far from the starting structure.", "Its volume ends 10% smaller and its cell's a ends 6% shorter than in the measured structure from which it began. The calculation leaves out thermal and zero-point expansion.", "Another structure of this formula, in space group C2/c, made of separate C₅H₈O molecules, lies 18 meV per atom below the crystal."]}, "run_times": {"this_property": ["HSE06 single point with band energies (56 atoms, 18 k-points, bands at 7 k-points): 41 s on 16 vCPUs (AMD EPYC).", "r²SCAN single point, 2 runs (56 atoms): 7 s (24 k-points) and 15 s (100 k-points) on 16 vCPUs (AMD EPYC).", "r²SCAN single point with band energies, 2 runs (56 atoms, 24 k-points): 21 s (bands at 44 k-points) and 23 s (bands at 77 k-points) on 16 vCPUs (AMD EPYC).", "r²SCAN+SOC single point with band energies (56 atoms, 24 k-points, with a search for the band edges over many further k-points): 96 s on 16 vCPUs (AMD EPYC).", "Together these used 54 vCPU-minutes.", "Of these, the runs added for a study of the band edges with spin–orbit coupling (methods run: r²SCAN, r²SCAN+SOC) used 43 vCPU-minutes.", "A calculation may also rest on runs that weren't added for it."]}}